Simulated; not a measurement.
{"formula": "Ce(OH)2Cl", "space_group": "P2_1/m", "property": "orbital make-up of the electronic states", "method": {"name": "r²SCAN+U (U = 1 eV on Ce), with Löwdin's projections of the states", "program": "dft", "known_error": "We haven't tested it with a U on an f shell, and without a U another choice of orbitals often changes a share by 10 to 60% of itself, and typically moves a centre by 0.1 eV, or by 0.3 for an early metal's d and 0.7 for a metal's p."}, "notes": ["The DFT code projects the states on free atoms' orbitals, made orthogonal by Löwdin's method, and our own script averages over energy, so counts and shares are approximate.", "A shell's centre is the mean energy of the middle 80% of its filled states, over all its element's atoms, and its marks are the means around their 10% and 90% points. Its count includes its share of the bonds, so a formally empty shell has one too.", "What a shell has below the lowest energy that is counted, as in the 2s bands of N, O and F, is left out, so its count can be short.", "Energies are from the valence-band top, and states are counted down to −12 eV. A shell may have gaps between its marks, so its centre is a mean and needn't be a level. Weight in a distant band can pull a mark far out, and the centre too.", "The U lowers the filled states of the shell that it acts on and raises the empty ones, so these figures depend on its size.", "The shares of the highest filled and the lowest empty state are means over any states that are degenerate with them. Those within 0.3 eV can differ, since a flatter band nearby can outweigh that state.", "The rest of the states lies in shells that aren't named, such as most elements' outer s, or in no orbital, as between the atoms. Most metals' empty p shells aren't projected on, so their neighbours' counts and shares take in part of that weight.", "The d shell of Ce is wide enough to take in part of the neighbours' states, so its weight in the filled states can be too high.", "These states are calculated without spin–orbit coupling, which would split Ce 4f.", "The remaining notes are on the crystal's structure and ground state.", "In our tests on UO₂, CeO₂ and CeF₃, the gap in r²SCAN+U was about 1 to 3 eV too narrow (against the measured gaps in Chen and Kaltsoyannis, J. Phys. Chem. C 126, 11426, 2022; Lukens et al., Chemical Science, 2023; and Itoh et al., Journal of Luminescence, 2009).", "r²SCAN+U can choose the wrong magnetic order, or give one to a crystal that really has none."], "caution": "The crystal's structure or ground state is in some doubt; see the notes after the results.", "values": {"filled_shells": {"Ce 5d": {"electrons_per_atom": 1.1, "centre_eV": -4.84, "lower_mark_eV": -7.6, "upper_mark_eV": -3.5}, "Ce 4f": {"electrons_per_atom": 1.2, "centre_eV": -0.28, "lower_mark_eV": -3.3, "upper_mark_eV": 0.0}, "O 2p": {"electrons_per_atom": 4.9, "centre_eV": -4.83, "lower_mark_eV": -7.6, "upper_mark_eV": -3.1}, "H 1s": {"electrons_per_atom": 0.3, "centre_eV": -7.54, "lower_mark_eV": -7.9, "upper_mark_eV": -6.5}, "Cl 3p": {"electrons_per_atom": 5.5, "centre_eV": -3.76, "lower_mark_eV": -4.8, "upper_mark_eV": -2.9}}, "shares_within_0.3_eV_of_the_valence_band_top_percent": {"Ce 4f": 98, "Ce 5d": 1, "Cl 3p": 1}, "shares_within_0.3_eV_of_the_conduction_band_bottom_percent": {"Ce 4f": 97, "Ce 5d": 2, "O 2p": 1}, "shares_of_the_highest_filled_state_percent": {"Ce 4f": 96, "Cl 3p": 1, "Ce 5d": 1, "O 2p": 1}, "shares_of_the_lowest_empty_state_percent": {"Ce 4f": 95, "Ce 5d": 3, "Cl 3p": 1, "the rest": 1}, "other_spins_edge_below_the_valence_band_top_eV": 2.48, "other_spins_edge_above_the_conduction_band_bottom_eV": 0.76, "top_and_bottom_have_opposite_spins": false}, "structure": {"cell": {"a": 6.321, "b": 3.945, "c": 6.857, "beta": 113.14}, "sites": [["Ce", "2e", 0.1909, 0.25, 0.3696], ["O", "2e", 0.0715, 0.25, 0.6659], ["O", "2e", 0.6012, 0.25, 0.4163], ["H", "2e", 0.1926, 0.25, 0.8064], ["H", "2e", 0.6103, 0.25, 0.2789], ["Cl", "2e", 0.7459, 0.25, 0.9435]], "relaxed_in": "r²SCAN+U (U = 1 eV on Ce)", "starting_structure": "a calculated one, made by putting other elements into a structure from the Materials Project or the Crystallography Open Database and relaxing it with the learned potential PET-OMat"}, "ground_state": {"method": "r²SCAN+U", "program": "dft", "energy_above_hull_meV_per_atom": 0, "magnetic_order": "ferromagnetic", "kind_of_order_is_decided_in_this_method": false}, "notes_on_the_results": {"notes": ["The remaining notes are on the crystal's structure and ground state.", "The magnetic order is undecided, since the lowest states are too close to rank with confidence.", "The gap depends on the order: in r²SCAN+U and on the same k-points, another state, with opposed spins and no net moment, has a gap that is 0.08 eV wider.", "The electrons with a U may settle in several states, and this is the lowest that a search found in this cell."]}, "run_times": {"this_property": ["r²SCAN+U single point with density of states (12 atoms, 140 k-points, 1,260-point k-mesh for the density of states, spin-polarised): 66 s on 16 vCPUs (Intel Xeon)."]}}